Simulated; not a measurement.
{"material": "amorphous SiO₂/largely crystalline HfO₂ with an oxide layer of 75% In and 25% Ho", "family": "dipole layers between amorphous silica and largely crystalline hafnia", "design": {"dopant": "Ho", "codopant": "In", "share": 75}, "added_cations_1e14_per_cm2": {"Ho": 1.81, "In": 5.44}, "method": "Learned potentials made this structure. NEP89 quenched the two films, and PET-MAD relaxed them, and then, with every mass set to 25 u, melted the middle of the stack at 5000 K, held it at 3200 K for 4.5 ps, cooled it to 1400 K in 9 ps and then to 100 K, and relaxed it. r²SCAN in our DFT code at 500 eV (PAW, Γ point, dipole correction) then relaxed it for up to 12 steps, towards 0.12 eV/Å. Atoms tagged 0 stayed where the potentials put them, and those tagged 2 moved as one body. The undoped stacks' and crystalline oxides' values were calculated beforehand in our DFT code, with the same PAW files. A threshold shift is the vacuum step of a blank, which is the same stack with a layer of HfO₂, less this stack's. The learned potential is poor for open 4f shells, so it melted Y in place of Ho, and only the DFT relaxation tells the two apart. There Ho is trivalent, with its 4f electrons held in the core, so their levels are left out of the gap.", "check_against_measurements": "This method missed its check: for six elements, differences between mean shifts were 0.32 V off, where 0.25 was allowed and predicting no change gives 0.44. That supports a large change's direction, and not its size. The other quantities are unchecked. No measured shift was compared for Ho. No measured shift was compared for In.", "limits": "There is no silicon channel, gate metal or fixed charge, and the layer was put at the interface by hand. The potentials have no explicit long-range electrostatics. PET-MAD's energies favour large dipoles more than r²SCAN's do, so it probably exaggerates differences between layers. The slab's free faces can set its gap. The melt's height is fixed by an assumed volume for each oxide, which the added thickness mostly repeats.", "note": "This is one small glass. Its step scatters from glass to glass by 0.6 to 1.2 V, depending on the layer, so only the mean of many is a prediction. A state's shares are as our DFT code divides it among the atoms, and another division would give other shares.", "caution": "Some of these results are doubtful; see the notes after them.", "zero_of_the_shifts": "The blank only adds HfO₂ to HfO₂, which should shift nothing, yet its vacuum step lies 0.26 ± 0.05 V from that of the stack with no layer, for an unknown cause. So the zero of these shifts is unsure by about that much, and those from the blank were mostly more negative than the measured ones. This layer's mean shift is negative from the blank and positive from the stack with no layer, so the calculation doesn't show which way it moves a threshold.", "threshold_shift_of_all_cells_V": {"mean": -0.193, "standard_error": 0.067, "cells": 126, "mean_from_the_stack_with_no_layer": 0.059}, "r2SCAN": {"vacuum_step_hafnia_less_silica_eV": -1.379, "slab_gap_eV": 2.554, "highest_filled_state_shares": {"O": 0.95, "Si": 0.02, "Hf": 0.01, "In": 0.02, "Ho": 0.0}, "lowest_empty_state_shares": {"O": 0.53, "Si": 0.01, "Hf": 0.04, "In": 0.41, "Ho": 0.02}, "threshold_shift_V": 0.832, "largest_force_left_eV_per_angstrom": 0.11, "dopants": {"Ho": {"effective_coordination_number": 4.78, "oxygen_bond_angstrom": 2.246, "share_of_its_oxygens_on_Si": 0.2, "share_of_its_oxygens_on_Hf": 0.5}, "In": {"effective_coordination_number": 4.88, "oxygen_bond_angstrom": 2.168, "share_of_its_oxygens_on_Si": 0.18, "share_of_its_oxygens_on_Hf": 0.59}}, "Si_O_Si_bridges": 47, "oxygens_on_one_Si": 3, "O_O_bonds": 0}, "structure_from_the_learned_potentials": {"cell_angstrom": [10.5, 10.5, 29.0], "elements": "O O Si Si O O O O O Si O O O Si Si Si O O Si O Si O O Si O Si O Si O O O O O O O Si Si O Si O Si Si Si O O O Si Si O Si O O O O Si O O Si O O O O O O Si O O O O O Si O Hf O O O O Hf Hf Hf O O O O O Hf O Hf O Hf O O O O Hf Hf O O Hf O O O Hf Hf Hf O O O O Hf O O Hf O O Hf Hf O O O O O O O O Hf O Hf O O O O Hf O O O Hf Hf O Hf O O Hf O In In O In O In O Ho O In O O O O O O Ho In O O", "tags": "01011100010100111110101100111011011000000010000101000001101110110101001122121222111121212111222212121112122211222112112212211112111212212221121211111111111111111111", "positions_angstrom": [[4.548, 9.423, 6.209], [9.805, 3.496, 9.283], [1.286, 8.733, 8.818], [0.65, 2.644, 9.63], [3.878, 0.182, 20.016], [3.474, 0.804, 10.464], [8.358, 1.677, 8.379], [8.595, 7.397, 7.673], [8.01, 4.345, 7.484], [4.34, 6.604, 10.239], [7.079, 8.586, 5.72], [0.544, 1.631, 10.886], [4.397, 6.359, 8.596], [4.321, 5.8, 7.1], [5.56, 8.73, 11.898], [3.44, 0.502, 12.065], [8.877, 8.722, 9.864], [3.75, 6.16, 14.097], [9.418, 6.048, 11.702], [0.946, 1.65, 8.361], [9.349, 7.35, 9.112], [2.76, 8.645, 8.131], [5.928, 1.324, 9.609], [3.979, 3.384, 12.252], [8.089, 6.135, 5.493], [7.242, 4.876, 6.14], [7.117, 9.25, 11.754], [4.398, 1.894, 9.698], [4.612, 9.955, 12.4], [6.336, 0.711, 5.237], [4.889, 8.134, 10.519], [2.767, 6.273, 10.534], [6.229, 2.314, 7.277], [3.594, 5.454, 18.266], [3.769, 1.875, 12.881], [0.662, 1.818, 6.75], [0.393, 9.435, 6.143], [3.767, 2.085, 8.211], [6.037, 2.273, 5.679], [2.039, 2.406, 6.175], [8.977, 3.139, 7.948], [6.831, 1.205, 8.277], [0.698, 0.075, 11.338], [0.237, 0.528, 5.844], [6.647, 10.227, 7.656], [4.456, 2.57, 5.538], [3.451, 2.866, 6.794], [8.698, 8.936, 11.464], [1.895, 8.942, 5.702], [1.861, 5.022, 11.046], [9.952, 2.892, 6.666], [6.951, 3.549, 5.168], [3.434, 4.455, 7.076], [9.718, 8.455, 5.55], [8.378, 7.651, 6.085], [4.449, 3.183, 10.682], [1.697, 3.855, 9.895], [3.227, 8.516, 6.557], [9.739, 10.122, 11.906], [0.489, 5.629, 11.607], [1.926, 0.004, 12.433], [3.613, 6.975, 6.229], [5.117, 5.796, 11.444], [6.345, 5.742, 14.372], [6.135, 9.835, 6.159], [8.91, 6.14, 10.117], [0.512, 7.299, 8.995], [8.702, 5.136, 12.784], [0.296, 9.447, 7.756], [5.799, 5.492, 6.533], [5.178, 5.903, 13.165], [1.227, 9.568, 10.182], [1.474, 0.143, 22.303], [5.308, 8.898, 21.824], [1.202, 7.136, 20.062], [0.105, 0.147, 23.776], [6.35, 5.453, 18.244], [9.311, 1.893, 23.403], [1.473, 7.144, 22.302], [9.311, 8.892, 23.406], [2.895, 4.022, 16.257], [9.193, 0.191, 19.864], [3.925, 7.206, 19.975], [9.222, 7.607, 12.238], [5.354, 7.146, 23.782], [7.711, 7.08, 18.385], [8.165, 0.143, 23.831], [5.015, 5.456, 19.745], [2.586, 1.893, 22.019], [10.265, 5.323, 19.615], [3.91, 3.571, 19.819], [3.719, 1.728, 17.915], [0.106, 7.146, 23.776], [8.165, 3.644, 23.83], [4.058, 8.892, 23.407], [6.722, 7.144, 22.308], [9.186, 7.102, 19.816], [0.058, 5.399, 21.818], [2.445, 0.13, 18.558], [7.834, 1.894, 22.02], [3.6, 8.992, 18.205], [4.589, 9.822, 15.449], [7.508, 3.689, 18.332], [1.473, 3.644, 22.302], [5.051, 8.891, 19.738], [8.165, 7.143, 23.832], [5.354, 0.145, 23.78], [7.834, 5.394, 22.019], [1.121, 1.883, 18.055], [5.018, 1.867, 19.764], [7.836, 8.893, 22.02], [5.354, 3.645, 23.782], [4.058, 5.393, 23.408], [8.974, 8.92, 18.069], [1.186, 3.622, 20.074], [4.058, 1.892, 23.409], [7.687, 0.118, 18.416], [6.432, 8.87, 18.244], [0.059, 8.898, 21.819], [5.308, 5.398, 21.824], [6.455, 7.155, 20.16], [0.105, 3.645, 23.774], [2.913, 3.644, 23.83], [10.243, 6.614, 15.24], [9.111, 3.611, 19.833], [10.268, 1.949, 19.678], [6.434, 3.633, 20.105], [6.723, 0.142, 22.308], [6.456, 0.115, 20.155], [8.816, 5.31, 18.005], [8.88, 1.917, 17.931], [2.913, 0.143, 23.83], [2.498, 7.221, 18.411], [0.058, 1.898, 21.817], [2.587, 8.894, 22.016], [1.209, 0.188, 20.155], [9.31, 5.393, 23.404], [6.722, 3.644, 22.308], [5.307, 1.899, 21.824], [2.524, 3.661, 18.316], [1.092, 8.988, 18.174], [2.912, 7.143, 23.829], [10.283, 8.893, 19.708], [2.586, 5.394, 22.018], [4.893, 5.113, 15.902], [3.604, 7.997, 15.109], [7.115, 0.157, 16.382], [1.211, 5.273, 15.825], [0.104, 10.39, 15.758], [6.299, 8.689, 16.015], [4.989, 4.133, 13.245], [5.399, 1.484, 16.241], [2.58, 4.208, 12.253], [10.155, 8.455, 16.216], [5.49, 7.657, 13.105], [2.058, 7.282, 16.349], [6.353, 3.556, 16.39], [10.134, 3.734, 15.615], [7.934, 7.407, 16.267], [6.347, 1.79, 18.26], [8.427, 5.377, 14.883], [10.245, 1.797, 16.253], [1.088, 5.289, 18.064], [4.939, 7.123, 16.487]]}, "structure_after_r2SCAN": {"cell_angstrom": [10.5, 10.5, 29.0], "elements": "O O Si Si O O O O O Si O O O Si Si Si O O Si O Si O O Si O Si O Si O O O O O O O Si Si O Si O Si Si Si O O O Si Si O Si O O O O Si O O Si O O O O O O Si O O O O O Si O Hf O O O O Hf Hf Hf O O O O O Hf O Hf O Hf O O O O Hf Hf O O Hf O O O Hf Hf Hf O O O O Hf O O Hf O O Hf Hf O O O O O O O O Hf O Hf O O O O Hf O O O Hf Hf O Hf O O Hf O In In O In O In O Ho O In O O O O O O Ho In O O", "tags": "01011100010100111110101100111011011000000010000101000001101110110101001122121222111121212111222212121112122211222112112212211112111212212221121211111111111111111111", "positions_angstrom": [[4.548, 9.423, 6.209], [9.797, 3.472, 9.295], [1.286, 8.733, 8.818], [0.632, 2.613, 9.642], [4.019, -0.393, 19.224], [3.49, 0.734, 10.436], [8.358, 1.677, 8.379], [8.595, 7.397, 7.673], [8.01, 4.345, 7.484], [4.424, 6.537, 10.21], [7.079, 8.586, 5.72], [0.537, 1.581, 10.892], [4.397, 6.359, 8.596], [4.321, 5.8, 7.1], [5.682, 8.733, 11.798], [3.471, 0.402, 12.024], [8.944, 8.718, 9.835], [3.806, 6.287, 13.346], [9.4, 5.951, 11.566], [0.946, 1.65, 8.361], [9.368, 7.341, 9.077], [2.76, 8.645, 8.131], [5.925, 1.352, 9.611], [3.852, 3.268, 12.26], [8.089, 6.135, 5.493], [7.242, 4.876, 6.14], [7.178, 9.365, 11.6], [4.38, 1.868, 9.688], [4.677, 9.892, 12.337], [6.336, 0.711, 5.237], [4.902, 8.085, 10.515], [2.905, 6.11, 10.609], [6.229, 2.314, 7.277], [3.759, 4.854, 17.496], [3.803, 1.751, 12.889], [0.662, 1.818, 6.75], [0.393, 9.435, 6.143], [3.767, 2.085, 8.211], [6.037, 2.273, 5.679], [2.039, 2.406, 6.175], [8.977, 3.139, 7.948], [6.831, 1.205, 8.277], [0.724, 0.029, 11.343], [0.237, 0.528, 5.844], [6.647, 10.227, 7.656], [4.456, 2.57, 5.538], [3.451, 2.866, 6.794], [8.732, 8.889, 11.426], [1.895, 8.942, 5.702], [1.858, 4.965, 11.065], [9.952, 2.892, 6.666], [6.951, 3.549, 5.168], [3.434, 4.455, 7.076], [9.718, 8.455, 5.55], [8.378, 7.651, 6.085], [4.307, 3.142, 10.69], [1.687, 3.813, 9.912], [3.227, 8.516, 6.557], [9.799, 10.022, 11.939], [0.521, 5.704, 11.529], [1.96, -0.05, 12.425], [3.613, 6.975, 6.229], [5.429, 5.724, 11.21], [6.476, 5.531, 14.004], [6.135, 9.835, 6.159], [8.909, 6.1, 9.999], [0.512, 7.299, 8.995], [8.701, 4.829, 12.413], [0.296, 9.447, 7.756], [5.799, 5.492, 6.533], [5.319, 5.817, 12.873], [1.263, 9.544, 10.187], [1.612, -0.448, 21.52], [5.447, 8.307, 21.041], [1.336, 6.525, 19.326], [0.244, -0.444, 22.993], [6.453, 4.856, 17.421], [9.449, 1.302, 22.62], [1.611, 6.553, 21.519], [9.449, 8.301, 22.623], [3.06, 3.501, 15.51], [9.32, -0.381, 19.099], [4.068, 6.596, 19.23], [9.094, 7.486, 12.171], [5.492, 6.556, 22.999], [7.846, 6.514, 17.634], [8.304, -0.448, 23.048], [5.167, 4.854, 18.982], [2.724, 1.302, 21.236], [10.403, 4.728, 18.836], [4.05, 2.992, 19.063], [3.865, 1.201, 17.166], [0.244, 6.555, 22.993], [8.304, 3.053, 23.047], [4.196, 8.301, 22.624], [6.86, 6.553, 21.525], [9.335, 6.513, 19.038], [0.196, 4.808, 21.036], [2.59, -0.443, 17.775], [7.972, 1.303, 21.236], [3.687, 8.38, 17.492], [4.61, 9.487, 15.064], [7.683, 3.06, 17.55], [1.611, 3.053, 21.519], [5.181, 8.302, 18.95], [8.303, 6.552, 23.05], [5.492, -0.446, 22.997], [7.973, 4.804, 21.236], [1.266, 1.307, 17.27], [5.161, 1.281, 18.977], [7.974, 8.302, 21.237], [5.492, 3.054, 22.999], [4.196, 4.802, 22.625], [9.12, 8.349, 17.32], [1.335, 3.03, 19.3], [4.197, 1.301, 22.626], [7.823, -0.484, 17.617], [6.574, 8.292, 17.488], [0.197, 8.307, 21.036], [5.446, 4.807, 21.042], [6.588, 6.545, 19.384], [0.244, 3.054, 22.991], [3.051, 3.053, 23.047], [10.338, 5.985, 14.559], [9.264, 3.012, 19.053], [10.416, 1.349, 18.894], [6.582, 3.051, 19.316], [6.861, -0.448, 21.525], [6.589, -0.46, 19.372], [8.942, 4.714, 17.224], [9.032, 1.314, 17.14], [3.052, -0.448, 23.048], [2.614, 6.593, 17.715], [0.196, 1.307, 21.034], [2.725, 8.303, 21.233], [1.353, -0.371, 19.376], [9.448, 4.802, 22.621], [6.86, 3.053, 21.525], [5.445, 1.308, 21.041], [2.664, 3.051, 17.553], [1.222, 8.404, 17.466], [3.051, 6.552, 23.046], [10.405, 8.326, 18.953], [2.724, 4.803, 21.234], [5.093, 4.62, 15.46], [3.565, 7.757, 14.748], [7.265, -0.464, 15.579], [1.36, 4.665, 14.995], [0.399, 9.758, 15.107], [6.445, 8.062, 15.143], [4.916, 4.067, 13.123], [5.56, 0.911, 15.475], [2.408, 4.043, 12.329], [10.396, 7.82, 15.525], [5.902, 7.64, 12.977], [2.04, 6.748, 15.691], [6.701, 3.023, 15.615], [10.298, 3.116, 14.893], [8.089, 6.819, 15.612], [6.484, 1.198, 17.464], [8.496, 4.788, 14.507], [10.418, 1.174, 15.453], [1.236, 4.709, 17.31], [4.969, 6.677, 15.9]]}, "notes_on_the_results": {"known_limit": "Where our DFT code holds a lanthanide's 4f shell in the core, it uses pslibrary's PAW files with an added f projector. That projector was set by agreement with VASP, so a repeat in VASP isn't wholly independent. "}, "run_times": ["melt and quench of 2 cells with the learned potential PET-MAD, 64 runs (164 atoms): 1,989 to 6,169 s each on 4 vCPUs (AMD EPYC, Intel Xeon).", "r²SCAN relaxation in our DFT code, 128 runs (164 atoms): 141 to 1,187 s each on 16 vCPUs (AMD EPYC, Intel Xeon).", "HSE06 single point in our DFT code, 4 runs (164 atoms): 423 to 1,317 s each on 16 vCPUs (AMD EPYC, Intel Xeon)."]}